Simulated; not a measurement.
{"formula": "YbNiGe2", "space_group": "Immm", "property": "plasma frequency and Fermi velocity", "method": {"name": "r²SCAN", "program": "The DFT code and BoltzTraP2 26.3.1", "known_error": "In our tests on 28 metals, its plasma frequencies missed the measured ones by 13% in the median and were mostly too high, most of all in the magnets Fe and FeSn, at 1.7 and 2.6 times the measured."}, "notes": ["BoltzTraP2 interpolated the bands from 359 irreducible k-points. The sums over the Fermi surface are at 300 K, without spin–orbit coupling. The plasma frequency is Drude's, unscreened. All electrons are taken to have one mean free path λ, which isn't calculated. Correlations that make electrons heavier are left out.", "The remaining notes are on the crystal's structure and ground state.", "A real form can lie above another if it is made at high pressure or temperature. DFT can also misrank two forms, as r²SCAN puts rutile above anatase, and hcp Co above bcc.", "r²SCAN binds trivalent Yb too weakly, by about 0.6 eV for each Yb atom beyond its usual error, and divalent YbCl₂ by 0.4, in our tests against measurement. It also puts Yb's filled 4f levels too high, which narrows the gap of a compound of divalent Yb or closes it."], "caution": "The crystal's structure or ground state is in some doubt; see the notes after the results.", "structure": {"cell": {"a": 4.18, "b": 8.505, "c": 15.626}, "sites": [["Yb", "4g", 0, 0.2393, 0], ["Yb", "4i", 0, 0, 0.2057], ["Ni", "8l", 0, 0.25, 0.3514], ["Ge", "4i", 0, 0, 0.4185], ["Ge", "4j", 0.5, 0, 0.0781], ["Ge", "8l", 0, 0.3422, 0.1957]], "relaxed_in": "r²SCAN", "starting_structure": "a measured one from the Crystallography Open Database"}, "values": {"plasma_frequency_eV": 2.69, "rms_fermi_velocity_1e5_m_per_s": 2.91, "resistivity_times_mean_free_path_1e-16_ohm_m2": 21.5, "lowest_plasma_frequency_eV": 1.73, "highest_plasma_frequency_eV": 3.71, "resistivity_times_mean_free_path_along_best_axis_1e-16_ohm_m2": 11.8, "resistivity_times_mean_free_path_along_worst_axis_1e-16_ohm_m2": 44.7}, "ground_state": {"method": "r²SCAN", "program": "dft", "energy_above_hull_meV_per_atom": 19, "magnetic_order": "none"}, "notes_on_the_results": {"notes": ["The plasma frequency is 3.71 eV along a, 2.25 along c and 1.73 along b, with a root mean square of 2.69. On their own k-mesh, these sums have 0.57 states per eV and atom at the Fermi level.", "The resistivity times λ is 11.8 × 10⁻¹⁶ Ω m² along a, 31.2 along c and 44.7 along b, with a harmonic mean of 21.5.", "The remaining notes are on the crystal's structure and ground state.", "The crystal lies 19 meV per atom above another structure of this formula, one built by analogy with a form of HoNiGe₂, in space group Cmcm.", "Spin–orbit coupling takes the ground state's density of states at the Fermi level from 0.62 to 1.65 per eV per atom. So large a change may come from a sharp peak, and is then unreliable."]}, "run_times": {"this_property": ["r²SCAN single point with band energies, 5 runs (16 atoms, 192 k-points): from 17 s (bands at 60 k-points) to 50 s (bands at 320 k-points) on 16 vCPUs (AMD EPYC), summing to 3.0 min.", "BoltzTraP2, band interpolation and Boltzmann transport, 3 runs (16 atoms, 34 bands): from 8 s (159 irreducible k-points) to 11 s (359 irreducible k-points) on 4 vCPUs (AMD EPYC), summing to 29 s.", "Together these used 50 vCPU-minutes."]}}